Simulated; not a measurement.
{"material": "amorphous In₀.₆La₀.₄O₁.₅ on GaN", "family": "amorphous insulators on GaN and silicon carbide", "design": {"channel": "GaN", "host": "In", "guest": "La", "share": 0.4, "nitrogen": 0}, "what": "one cell of amorphous In₀.₆La₀.₄O₁.₅", "formula": "In25La17O63", "method": "Quenched from the melt with the learned potential PET-MAD, which also gave the vibrations, and relaxed with its cell in r²SCAN (our DFT code). The gap with vibrations is from one snapshot, so its difference from the gap at rest is noisy. A gap is at Γ. It passes over one filled level for every 20 anions, and up to as many empty ones that are spread over fewer than ten atoms. The optical permittivity is from r²SCAN in VASP.", "check_against_measurements": {"summary": "Barriers for holes were compared with 18 photoemission values from three groups, mostly of simple oxides on GaN. A change of insulator within one group's values was 0.63 eV off, against 1.03 eV for predicting no change, but among the metal oxides alone it was hardly better than predicting no change. Barriers for electrons failed the same check (1.6 eV off, no better than no change), and oxynitrides, the interface's own dipole and the other properties are unchecked.", "properties": {"barrier for holes": {"bar": "missed, with an error in a change of 0.63 eV, where 0.5 was allowed and predicting no change gives 1.03", "least_change_taken_as_resolved": "0.65 eV"}}, "failed": {"barrier for electrons": "an error in a change of 1.63 eV, against a bar of 0.50 and 1.60 for predicting no change"}}, "known_limit": "Against 12 measured cases on GaN and SiC, ten of this method's conduction edges were within about 0.8 eV, as often high as low. MgO's was about 3 eV too low, and that of an oxide of Al and Ti 1.5 eV too high. So a change in the barrier for electrons between insulators was no better than predicting none.", "caveats": ["By our own rule, a cell is partly crystallised if its cations' strongest Bragg peak is over half a perfect crystal's. Glassy ones have 0.15 to 0.4 of it, and some lie between.", "The hybrid's gaps of these glasses can miss those of real films by about 2 eV either way. Silica's is 9.9 eV against a measured 8.9 (Afanas'ev and Stesmans, 2000), and MgO's barriers on GaN are 2.3 eV for holes and 0.1 for electrons, against a measured 1.2 and 2.8 (Supardan and colleagues, 2019)."], "quench_ps": 13.8, "partly_crystallised": false, "density_g_cm3": 6.365, "optical_permittivity_zz": 4.183, "gap_ev": {"r2scan": 2.129, "hse06": 3.045, "dielectric_dependent_pbe0": 3.679, "dielectric_dependent_pbe0_with_vibrations": 3.457}, "cations": {"In": {"anions_around": 5.2, "median_bond_angstrom": 2.152}, "La": {"anions_around": 6.765, "median_bond_angstrom": 2.471}}, "largest_force_left_ev_angstrom": 0.029, "structure_from_learned_potential": {"lattice_angstrom": [[11.788, 0.0, 0.0], [0.0, 11.788, 0.0], [0.0, 0.0, 11.788]], "sites_fractional": [["O", 0.8632, 0.6936, 0.9909], ["La", 0.2777, 0.9344, 0.0848], ["O", 0.4376, 0.8083, 0.1631], ["O", 0.7809, 0.0835, 0.4095], ["O", 0.9218, 0.6042, 0.7209], ["O", 0.2152, 0.8403, 0.3166], ["In", 0.0081, 0.0741, 0.5744], ["In", 0.7722, 0.494, 0.7365], ["In", 0.7257, 0.5576, 0.0064], ["In", 0.2777, 0.6444, 0.6135], ["In", 0.3508, 0.7069, 0.2889], ["In", 0.2289, 0.7132, 0.9058], ["In", 0.9759, 0.6105, 0.8875], ["O", 0.1887, 0.4859, 0.6425], ["O", 0.8361, 0.9413, 0.0561], ["O", 0.3491, 0.855, 0.9084], ["In", 0.0205, 0.5067, 0.5887], ["O", 0.4694, 0.0589, 0.1261], ["O", 0.702, 0.2332, 0.132], ["La", 0.7741, 0.2635, 0.4893], ["O", 0.4551, 0.6342, 0.5808], ["O", 0.644, 0.5974, 0.8487], ["La", 0.5172, 0.452, 0.4692], ["In", 0.1358, 0.5662, 0.116], ["O", 0.1803, 0.0732, 0.9604], ["O", 0.0027, 0.1615, 0.2179], ["O", 0.5825, 0.4476, 0.0658], ["O", 0.0728, 0.0332, 0.7365], ["O", 0.0546, 0.247, 0.5383], ["La", 0.5046, 0.2103, 0.0252], ["La", 0.9962, 0.9966, 0.9297], ["In", 0.1132, 0.7273, 0.4045], ["O", 0.3433, 0.6294, 0.7818], ["La", 0.8802, 0.5375, 0.3467], ["O", 0.9851, 0.6616, 0.5036], ["O", 0.8556, 0.1459, 0.6502], ["O", 0.0393, 0.6375, 0.2567], ["O", 0.5994, 0.1006, 0.764], ["In", 0.2197, 0.2927, 0.6003], ["O", 0.4866, 0.5776, 0.2859], ["La", 0.6291, 0.718, 0.2561], ["O", 0.1833, 0.79, 0.5783], ["La", 0.8859, 0.3334, 0.0858], ["In", 0.5281, 0.7923, 0.5528], ["O", 0.4705, 0.3232, 0.2435], ["La", 0.1609, 0.2296, 0.0878], ["O", 0.3379, 0.327, 0.0323], ["In", 0.8026, 0.8919, 0.4128], ["O", 0.4375, 0.9054, 0.6496], ["O", 0.2744, 0.5415, 0.2202], ["In", 0.3504, 0.2093, 0.3174], ["O", 0.2462, 0.0914, 0.211], ["O", 0.454, 0.3884, 0.7569], ["La", 0.9574, 0.79, 0.1536], ["O", 0.1654, 0.2859, 0.777], ["O", 0.6035, 0.867, 0.855], ["O", 0.855, 0.8919, 0.8055], ["O", 0.7316, 0.3233, 0.7836], ["O", 0.0758, 0.941, 0.1094], ["O", 0.8627, 0.465, 0.9129], ["In", 0.0358, 0.2731, 0.3585], ["O", 0.46, 0.819, 0.3924], ["O", 0.2886, 0.1299, 0.6298], ["O", 0.6584, 0.7216, 0.0638], ["O", 0.9069, 0.9271, 0.5571], ["O", 0.6674, 0.9184, 0.2736], ["In", 0.5156, 0.5547, 0.7343], ["In", 0.6509, 0.3802, 0.2183], ["In", 0.4968, 0.9618, 0.2714], ["La", 0.8002, 0.0717, 0.2139], ["O", 0.7893, 0.5026, 0.1642], ["O", 0.0728, 0.7702, 0.8495], ["In", 0.2267, 0.4581, 0.3699], ["La", 0.7367, 0.9845, 0.6807], ["O", 0.6856, 0.4403, 0.3779], ["In", 0.0936, 0.0098, 0.2762], ["O", 0.9596, 0.1988, 0.956], ["In", 0.4164, 0.4692, 0.136], ["O", 0.1999, 0.3017, 0.2851], ["O", 0.9351, 0.9249, 0.2963], ["O", 0.2618, 0.6221, 0.432], ["In", 0.7537, 0.8336, 0.9434], ["La", 0.2965, 0.965, 0.5113], ["O", 0.8096, 0.7257, 0.3232], ["In", 0.4703, 0.9774, 0.8079], ["O", 0.8728, 0.3265, 0.3173], ["O", 0.0582, 0.4485, 0.4188], ["O", 0.3685, 0.5742, 0.9973], ["O", 0.6432, 0.5135, 0.6189], ["O", 0.5883, 0.2795, 0.5423], ["O", 0.8825, 0.4032, 0.6145], ["La", 0.9337, 0.2735, 0.773], ["O", 0.3299, 0.3474, 0.4689], ["O", 0.1774, 0.7351, 0.0755], ["O", 0.6912, 0.8396, 0.5452], ["In", 0.5789, 0.2667, 0.7159], ["La", 0.9936, 0.7961, 0.6706], ["In", 0.2295, 0.1159, 0.797], ["O", 0.0592, 0.4081, 0.1151], ["O", 0.3945, 0.1191, 0.8781], ["O", 0.1343, 0.5483, 0.9283], ["La", 0.4906, 0.725, 0.9639], ["O", 0.419, 0.0676, 0.3893], ["O", 0.1244, 0.0423, 0.445], ["La", 0.2866, 0.4327, 0.8617]]}, "structure_after_r2scan": {"lattice_angstrom": [[11.974, -0.531, -0.03], [-0.531, 11.606, -0.167], [-0.03, -0.167, 11.74]], "sites_fractional": [["O", 0.848, 0.6825, 0.9843], ["La", 0.2784, 0.9419, 0.0968], ["O", 0.4452, 0.8178, 0.1708], ["O", 0.7795, 0.0813, 0.4394], ["O", 0.9264, 0.6006, 0.7181], ["O", 0.2287, 0.8444, 0.3221], ["In", 0.0232, 0.0769, 0.5817], ["In", 0.7667, 0.4591, 0.734], ["In", 0.7044, 0.5542, 0.0123], ["In", 0.2908, 0.6659, 0.6234], ["In", 0.3509, 0.7134, 0.2909], ["In", 0.2136, 0.7401, 0.8886], ["In", 0.9647, 0.605, 0.8883], ["O", 0.1864, 0.4965, 0.6458], ["O", 0.8369, 0.9414, 0.0571], ["O", 0.344, 0.8849, 0.9035], ["In", 0.0225, 0.5137, 0.5871], ["O", 0.4642, 0.06, 0.1288], ["O", 0.7033, 0.2227, 0.1285], ["La", 0.7471, 0.262, 0.5153], ["O", 0.4608, 0.6262, 0.5924], ["O", 0.6595, 0.5667, 0.8426], ["La", 0.5212, 0.4553, 0.4621], ["In", 0.1381, 0.5815, 0.1156], ["O", 0.198, 0.0783, 0.9657], ["O", 0.0035, 0.1595, 0.2261], ["O", 0.5836, 0.4241, 0.0715], ["O", 0.0977, 0.0233, 0.7347], ["O", 0.0795, 0.2529, 0.5464], ["La", 0.5005, 0.2156, 0.0284], ["La", 0.0032, 0.9937, 0.9332], ["In", 0.1173, 0.7285, 0.4072], ["O", 0.3319, 0.6503, 0.7995], ["La", 0.8773, 0.5345, 0.3437], ["O", 0.9779, 0.6603, 0.4955], ["O", 0.8856, 0.1446, 0.6735], ["O", 0.0391, 0.6557, 0.2445], ["O", 0.5628, 0.0478, 0.6684], ["In", 0.2466, 0.3157, 0.6142], ["O", 0.4834, 0.5811, 0.2888], ["La", 0.6212, 0.7293, 0.2586], ["O", 0.1723, 0.7862, 0.5849], ["La", 0.8848, 0.3333, 0.066], ["In", 0.5277, 0.7968, 0.5583], ["O", 0.4719, 0.3231, 0.2492], ["La", 0.1582, 0.2384, 0.094], ["O", 0.3347, 0.3276, 0.0355], ["In", 0.8022, 0.8943, 0.423], ["O", 0.3954, 0.8522, 0.6497], ["O", 0.2748, 0.5457, 0.2156], ["In", 0.344, 0.2167, 0.3294], ["O", 0.2411, 0.1004, 0.217], ["O", 0.4158, 0.3899, 0.7239], ["La", 0.9237, 0.7905, 0.1598], ["O", 0.1828, 0.2853, 0.7859], ["O", 0.5988, 0.8687, 0.8554], ["O", 0.8536, 0.892, 0.8083], ["O", 0.6784, 0.2885, 0.7312], ["O", 0.0752, 0.9254, 0.1154], ["O", 0.87, 0.433, 0.8896], ["In", 0.0273, 0.2781, 0.3705], ["O", 0.4689, 0.8252, 0.3969], ["O", 0.3212, 0.1525, 0.6359], ["O", 0.647, 0.7192, 0.0607], ["O", 0.9106, 0.9272, 0.5639], ["O", 0.6686, 0.9307, 0.2793], ["In", 0.5309, 0.537, 0.7265], ["In", 0.6583, 0.3659, 0.2211], ["In", 0.5036, 0.974, 0.2775], ["La", 0.8061, 0.0872, 0.235], ["O", 0.7967, 0.4956, 0.1522], ["O", 0.0557, 0.785, 0.8672], ["In", 0.2271, 0.4657, 0.3714], ["La", 0.7457, 0.993, 0.6842], ["O", 0.6924, 0.4434, 0.3753], ["In", 0.0907, 0.0134, 0.2806], ["O", 0.9793, 0.2006, 0.9528], ["In", 0.4213, 0.4655, 0.1454], ["O", 0.1935, 0.3039, 0.2931], ["O", 0.9259, 0.9363, 0.3017], ["O", 0.2638, 0.6337, 0.4371], ["In", 0.7474, 0.8284, 0.9389], ["La", 0.3003, 0.9673, 0.5124], ["O", 0.8016, 0.7248, 0.322], ["In", 0.4652, 0.9602, 0.7907], ["O", 0.8607, 0.3071, 0.331], ["O", 0.0557, 0.4588, 0.4138], ["O", 0.4145, 0.5576, 0.9951], ["O", 0.6549, 0.5074, 0.6093], ["O", 0.5554, 0.2728, 0.5169], ["O", 0.8889, 0.3904, 0.6171], ["La", 0.98, 0.287, 0.7705], ["O", 0.3311, 0.3605, 0.4643], ["O", 0.2397, 0.7318, 0.0639], ["O", 0.6928, 0.8347, 0.5536], ["In", 0.5092, 0.2216, 0.6828], ["La", 0.9895, 0.7977, 0.6718], ["In", 0.2485, 0.1197, 0.8017], ["O", 0.0565, 0.4134, 0.1163], ["O", 0.4311, 0.1353, 0.8457], ["O", 0.1242, 0.5599, 0.9282], ["La", 0.4657, 0.7438, 0.9785], ["O", 0.414, 0.0724, 0.3875], ["O", 0.1311, 0.0305, 0.4524], ["La", 0.2881, 0.4548, 0.8709]]}, "run_times": ["r²SCAN and HSE06 on the channel's crystal in our DFT code (4 atoms): 11 s on 16 vCPUs (Intel Xeon).", "melt, quench and vibrations of the glass with PET-MAD, 6 runs (105 atoms): 1,956 to 1,993 s each on 4 vCPUs (AMD EPYC).", "r²SCAN relaxation of the glass in our DFT code, 6 runs (105 atoms): 412 to 1,468 s each on 16 vCPUs (Intel Xeon).", "levels of the glass in our DFT code, once with HSE06 and twice with dielectric-dependent PBE0, 6 runs (105 atoms): 427 to 1,311 s each on 16 vCPUs (Intel Xeon).", "melt and quench of the insulator on the channel with PET-MAD, 10 runs (287 atoms): 978 to 1,679 s each on 16 vCPUs (AMD EPYC).", "r²SCAN relaxation of the stack in our DFT code, 10 runs (377 atoms): 494 to 1,819 s each on 16 vCPUs (Intel Xeon)."]}